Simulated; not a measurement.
{"formula": "Pd2Au3Sn2", "space_group": "C2/m", "property": "plasma frequency and Fermi velocity", "method": {"name": "r²SCAN", "program": "The DFT code and BoltzTraP2 26.3.1", "known_error": "In our tests on 28 metals, its plasma frequencies missed the measured ones by 13% in the median and were mostly too high, most of all in the magnets Fe and FeSn, at 1.7 and 2.6 times the measured."}, "notes": ["BoltzTraP2 interpolated the bands from 3553 irreducible k-points. The sums over the Fermi surface are at 300 K, without spin–orbit coupling. The plasma frequency is Drude's, unscreened. All electrons are taken to have one mean free path λ, which isn't calculated. Correlations that make electrons heavier are left out."], "structure": {"cell": {"a": 9.255, "b": 3.587, "c": 7.725, "beta": 92.83}, "sites": [["Pd", "4i", 0.1446, 0, 0.5808], ["Au", "2a", 0, 0, 0], ["Au", "4i", 0.2902, 0, 0.1396], ["Sn", "4i", 0.427, 0, 0.6877]], "relaxed_in": "r²SCAN", "starting_structure": "a calculated one from the Alexandria database"}, "values": {"plasma_frequency_eV": 5.88, "rms_fermi_velocity_1e5_m_per_s": 9.72, "resistivity_times_mean_free_path_1e-16_ohm_m2": 14.4, "lowest_plasma_frequency_eV": 5.26, "highest_plasma_frequency_eV": 6.4, "resistivity_times_mean_free_path_along_best_axis_1e-16_ohm_m2": 12.1, "resistivity_times_mean_free_path_along_worst_axis_1e-16_ohm_m2": 17.6}, "ground_state": {"method": "r²SCAN", "program": "dft", "energy_above_hull_meV_per_atom": 64, "magnetic_order": "none"}, "notes_on_the_results": {"notes": ["The plasma frequency is 6.40 eV at 5° from a, 5.93 at 5° from the normal to the ab plane and 5.26 along b, with a root mean square of 5.88. On their own k-mesh, these sums have 0.26 states per eV and atom at the Fermi level.", "The resistivity times λ is 12.1 × 10⁻¹⁶ Ω m² at 9° from a, 14.5 at 9° from the normal to the ab plane and 17.6 along b, with a harmonic mean of 14.4."]}, "run_times": {"this_property": ["r²SCAN single point with band energies, 9 runs (7 atoms, 432 k-points): from 7 s (bands at 168 k-points) to 25 s (bands at 1,257 k-points) on 16 vCPUs (AMD EPYC), summing to 2.5 min.", "BoltzTraP2, band interpolation and Boltzmann transport, 3 runs (7 atoms): from 11 s (4 bands, 168 irreducible k-points) to 14 s (4 bands, 1,257 irreducible k-points) on 4 vCPUs (Intel Xeon), summing to 39 s.", "BoltzTraP2, band interpolation and Boltzmann transport (7 atoms, 5 bands, 3,553 irreducible k-points): 39 s on 32 vCPUs (AMD EPYC).", "Together these used 64 vCPU-minutes."]}}